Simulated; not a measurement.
{"formula": "Cs3KCd2F9", "space_group": "P-3m1", "property": "magnetic ordering temperature, exchange couplings and magnons", "method": {"name": "r²SCAN linear response, with a classical Monte Carlo", "program": "The DFT code and UppASD 6.0.2"}, "notes": ["These values belong to the calculated collinear order, which may well not be the real one, and another order would have others.", "The spins are turned slightly, with all the electrons free to relax, and the energy is mapped on E = −Σ J e·e over pairs of unit vectors, so a positive J favours parallel spins.", "The Curie–Weiss temperature is much rougher than an ordering temperature, and can have the wrong sign where couplings compete.", "A coupling's neighbours are the number of such pairs that an atom of its first site has, on average.", "An element's sites are numbered as they come in the structure.", "The remaining notes are on the crystal's structure and ground state.", "Without a U, r²SCAN can turn an insulating oxide or halide with moments into a metal.", "r²SCAN can give a metal moments that are too large, or that the real one lacks, and can choose the wrong order."], "caution": "Some of these results are doubtful; see the notes after them.", "values": {"curie_temperature_K": 80, "mean_field_temperature_K": 194, "curie_weiss_temperature_K": 192, "model_keeps_the_order": true, "magnon_bandwidth_meV": 1470, "mean_spins_with_what_they_induce_μB": {"Cd": 0.17, "F1": 0.08, "F2": 0.07}, "chief_couplings": [{"pair": "Cd–F2", "distance_Å": 2.14, "neighbours": 3, "J_meV": 12.8}, {"pair": "Cd–F2", "distance_Å": 6.58, "neighbours": 3, "J_meV": 1.9}, {"pair": "Cd–F1", "distance_Å": 2.22, "neighbours": 3, "J_meV": 11.0}, {"pair": "F2–F2", "distance_Å": 3.01, "neighbours": 2, "J_meV": 0.5}, {"pair": "F2–F2", "distance_Å": 3.44, "neighbours": 2, "J_meV": 0.12}, {"pair": "F2–F2", "distance_Å": 5.02, "neighbours": 1, "J_meV": 0.6}, {"pair": "F2–F2", "distance_Å": 8.72, "neighbours": 1, "J_meV": 0.9}, {"pair": "F1–F2", "distance_Å": 3.05, "neighbours": 4, "J_meV": 0.5}, {"pair": "F1–F2", "distance_Å": 4.36, "neighbours": 2, "J_meV": 6.9}, {"pair": "F1–F1", "distance_Å": 3.23, "neighbours": 4, "J_meV": 0.35}, {"pair": "Cd–Cd", "distance_Å": 4.44, "neighbours": 3, "J_meV": 3.8}]}, "structure": {"cell": {"a": 6.453, "c": 7.984}, "sites": [["Cs", "1a", 0, 0, 0], ["Cs", "2d", "1/3", "2/3", 0.3462], ["K", "1b", 0, 0, 0.5], ["Cd", "2d", "1/3", "2/3", 0.8486], ["F", "3e", 0.5, 0, 0], ["F", "6i", 0.1777, 0.8223, 0.6926]], "relaxed_in": "r²SCAN", "starting_structure": "a calculated one from the Alexandria database"}, "ground_state": {"method": "r²SCAN", "program": "dft", "energy_above_hull_meV_per_atom": 2, "magnetic_order": "ferromagnetic", "kind_of_order_is_decided_in_this_method": false}, "notes_on_the_results": {"notes": ["No d or f shell in it has a moment of over 0.25 μB, so the model takes the atoms with the largest moments for its spins. Such moments needn't act as rigid spins, so its temperatures may be far off.", "An oxide or a halide without a gap is often a false metal, whose couplings can be far from the real crystal's.", "In this calculation it is a metal.", "All of one atom's couplings add up to: Cd +90.0, F1 +39.4, F2 +26.3 meV. The model fades them out between 12 and 24 Å, and each sum is of the faded ones, though the chief couplings are given whole.", "In the model this order is stable against every small turn, so no spiral, canting or other order lies lower.", "Moments this small change their size as they turn, which the model leaves out, so the temperatures may be wrong by a factor of two or more.", "The magnons are from linear spin-wave theory without anisotropy, and the stiffness D of ħω = Dq² is 468 meV Å², the geometric mean of three principal values that run from 170 to 770. That is an exchange stiffness A of 0.65 pJ/m. But the long waves depend too much on distant couplings for that to be given as a value. The higher magnons would be broadened by the electrons' spin flips. The model holds these small moments at a fixed size, so its magnons may be far off.", "The response is on a k-mesh of 448 points, with a smearing of 0.1 eV.", "A metal's distant couplings converge slowly. In our test on 142 metals of up to 16 atoms, by the force theorem, a k-mesh 1.5 times as fine, with the couplings faded out by 36 Å, changed the mean-field temperature by a median 1%. It changed those stiffnesses and magnon speeds that we would give as values by a median 3%, and one in ten by over 14%, and it reversed the order's stability against small turns in 9 of the metals.", "The remaining notes are on the crystal's structure and ground state.", "The magnetic order is undecided, since a rougher run with opposed spins, which are slight within the atomic spheres, ended near or below parallel spins and wasn't followed up.", "The ground state's Fermi level lies about 0.2 eV below a gap of about 5.1 eV, with 1 hole between them for every 15 atoms."]}, "run_times": {"this_property": ["r²SCAN single point (15 atoms, 72 k-points, spin-polarised, light settings): 18 s on 4 vCPUs (Intel Xeon).", "r²SCAN single point with exchange couplings (15 atoms, 448 k-points, spin-polarised): 8.4 min on 16 vCPUs (Intel Xeon).", "UppASD, classical Heisenberg Monte Carlo temperature scan with the model's ground state and spin waves (11 spins and 12,243 couplings per cell, supercells of some thousands of spins): 11 min on 2 vCPUs (AMD EPYC).", "Together these used 2.6 vCPU-hours."]}}